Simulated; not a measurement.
{"formula": "CsDyZnS3", "space_group": "Cmcm", "property": "effective masses", "method": {"name": "r²SCAN+rVV10 without spin–orbit coupling or phonons, as the bare bands' conductivity masses, averaged over each edge's carriers at 300 K", "program": "Our DFT code and BoltzTraP2 26.3.1", "known_error": "We have no test with 4f electrons in the core, and in our tests against HSE06 with spin–orbit coupling, r²SCAN's mean masses were 8% off for the electrons of 12 semiconductors and 13% off for the holes of nine, which were mostly too light."}, "notes": ["A carrier's mass is the harmonic mean over directions.", "The distance to the next band is the least at one k-point, among the states within 0.1 eV of the edge.", "Real 4f levels, which are left out, can lie within the gap, and then take the place of a band edge.", "Coordinates of k are in the reciprocal axes of the conventional cell.", "The remaining notes are on the crystal's structure and ground state.", "Dy is calculated as trivalent, with its 4f electrons held in the core, so their moment and levels are left out. Its PAW file is pslibrary's, regenerated with an added f projector that was set by agreement with VASP.", "The gap in r²SCAN+rVV10 is usually too narrow, but the 4f levels that are left out, above all Pr's and Tb's, can really lie inside a wide gap, and make the real one narrower still."], "structure": {"cell": {"a": 3.981, "b": 15.272, "c": 10.502}, "sites": [["Cs", "4c", 0, 0.2611, 0.25], ["Dy", "4a", 0, 0, 0], ["Zn", "4c", 0, 0.5413, 0.25], ["S", "4c", 0, 0.9498, 0.25], ["S", "8f", 0, 0.384, 0.56]], "relaxed_in": "r²SCAN+rVV10", "starting_structure": "a calculated one, made by putting other elements into a structure from the Materials Project or the Crystallography Open Database and relaxing it with the learned potential PET-OMat"}, "values": {"electron_mass_mₑ": 0.63, "electron_masses_by_direction_mₑ": {"along a": 0.29, "along c": 1.4, "along b": 1.8}, "electron_density_of_states_mass_mₑ": 0.87, "effective_density_of_conduction_states_at_300_K_per_cm3": 2e+19, "conduction_bottom_at": "zone-boundary point k = (0, 1, 0)", "distance_to_the_next_conduction_band_eV": 0.28, "hole_mass_mₑ": 0.91, "hole_masses_by_direction_mₑ": {"along a": 0.36, "along c": 3.0, "along b": 6.5}, "hole_density_of_states_mass_mₑ": 1.6, "effective_density_of_valence_states_at_300_K_per_cm3": 5.1e+19, "valence_top_at": "Γ", "distance_to_the_next_valence_band_eV": 0.01}, "ground_state": {"method": "r²SCAN+rVV10", "program": "our DFT code", "energy_above_hull_meV_per_atom": 0, "magnetic_order_without_4f_moments": "none"}, "run_times": {"this_property": ["Our DFT code, r²SCAN+rVV10 single point with band energies, 6 runs (12 atoms, 48 k-points): from 11 s (bands at 198 k-points) to 24 s (bands at 320 k-points) on 16 vCPUs (Intel Xeon), summing to 1.7 min.", "BoltzTraP2, band interpolation and Boltzmann transport (12 atoms, 6 bands, 722 irreducible k-points): 15 s on 4 vCPUs (Intel Xeon).", "Together these used 28 vCPU-minutes."]}}